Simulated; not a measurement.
{"formula": "Zr3O3N2", "space_group": "Cm", "property": "elastic stiffness", "method": {"name": "r²SCAN, from the stresses under strains of about 1% with the atoms relaxed, at 0 K", "program": "dft", "known_error": "In our tests of r²SCAN on semiconductors and insulators without moments, the bulk modulus was typically 6% from the measured one (167 crystals), and the shear modulus 4%, mostly too high (57)."}, "notes": ["The constants are the independent ones, in Voigt's notation, with x along a and y in the plane of a and b.", "The first three moduli are a polycrystal's, as Hill's means of Reuss's and Voigt's bounds, and they give the sound speeds and the Debye temperature. The hydrostatic bulk modulus is a single crystal's, in the limit of zero pressure. The minimum conductivity is Cahill's estimate of what vibrations alone would carry in the same solid fully disordered, at high temperature, and isn't the crystal's.", "An elastically stable crystal can still have unstable vibrations.", "The remaining notes are on the crystal's structure and ground state.", "The gap in r²SCAN is typically 20 to 30% too narrow, by our tests."], "structure": {"cell": {"a": 10.598, "b": 4.053, "c": 10.655, "beta": 90.39}, "sites": [["Zr", "2a", 0, 0, 0], ["Zr", "2a", 0.0025, 0, 0.3707], ["Zr", "2a", 0.0472, 0, 0.6823], ["Zr", "2a", 0.665, 0, 0.1903], ["Zr", "2a", 0.7147, 0, 0.4939], ["Zr", "2a", 0.7172, 0, 0.8711], ["O", "2a", 0.5504, 0, 0.0058], ["O", "2a", 0.6103, 0, 0.6866], ["O", "2a", 0.8093, 0, 0.0461], ["O", "2a", 0.8124, 0, 0.3188], ["O", "2a", 0.8975, 0, 0.8156], ["O", "2a", 0.9018, 0, 0.5502], ["N", "2a", 0.0934, 0, 0.1784], ["N", "2a", 0.153, 0, 0.8607], ["N", "2a", 0.1578, 0, 0.5159], ["N", "2a", 0.5596, 0, 0.3595]], "relaxed_in": "r²SCAN", "starting_structure": "a calculated one from the Materials Project"}, "values": {"bulk_modulus_GPa": 188, "shear_modulus_GPa": 74.6, "young_modulus_GPa": 198, "poisson_ratio": 0.32, "elastically_stable": true, "elastic_constants_GPa": {"C11": 318, "C12": 148, "C13": 107, "C22": 305, "C23": 123, "C33": 317, "C44": 108, "C55": 81.9, "C66": 32.0, "C15": 6.3, "C25": 2.8, "C35": 0.7, "C46": -0.3}, "density_g_per_cm3": 5.08, "hydrostatic_bulk_modulus_GPa": 188, "bulk_modulus_bounds_GPa": [188, 188], "shear_modulus_bounds_GPa": [67.1, 82.0], "universal_anisotropy_index": 1.1, "bulk_over_shear_modulus": 2.52, "young_moduli_along_x_y_z_GPa": [238, 217, 259], "linear_compressibilities_along_x_y_z_per_TPa": [1.73, 1.67, 1.92], "longitudinal_sound_speed_km_per_s": 7.53, "transverse_sound_speed_km_per_s": 3.83, "mean_sound_speed_km_per_s": 4.29, "debye_temperature_K": 527, "minimum_lattice_thermal_conductivity_W_per_m_K": 1.4}, "ground_state": {"method": "r²SCAN", "program": "dft", "energy_above_hull_meV_per_atom": 3, "magnetic_order": "none"}, "run_times": {"this_property": ["r²SCAN relaxation in a fixed cell for the elastic constants, 9 runs (16 atoms, 80 k-points): from 15 s (4 steps) to 78 s (7 steps) on 16 vCPUs, summing to 6.7 min."]}}